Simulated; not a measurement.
{"formula": "As2Se3", "space_group": "C2/m", "property": "point defect", "of": {"defect": "As vacancy", "site": ["As", "4i", 0.1154, 0, 0.4328]}, "method": {"name": "HSE06 supercell at one k-point, with the atoms relaxed from where r²SCAN+rVV10 left them after a search in PBEsol, and corrected for its size, with r²SCAN+rVV10's changes of energy in a larger supercell of 100 atoms", "program": "VASP 6.6.1, with our DFT code for the band gap and the permittivities, and pydefect 0.10.1 for the correction", "known_error": "This sort of defect wasn't checked systematically, but donors' levels deeper than 0.1 eV were 0.3 eV from measured ones on average, and anion vacancies' 0.5 eV; those tests had no larger supercell and no relaxation in the hybrid."}, "notes": ["At a charge of −1 or above, the vacancy's holes can bond the anions around it in many ways. So further starting structures brought those anions together, or moved one towards the empty site. The most promising new structures, if any, were also relaxed in r²SCAN+rVV10, and count where it finds them clearly lower. A still lower one isn't ruled out.", "Only the nearest neighbours are listed, so longer bonds may be left out. An element's sites are numbered in the order in which the structure lists them.", "The remaining notes are on the crystal's structure and ground state.", "The measured crystal that matches it was made under high pressure, and may be only metastable at normal pressure.", "A real form can lie above another if it is made at high pressure or temperature. DFT can also misrank two forms, as r²SCAN puts rutile above anatase, and hcp Co above bcc."], "caution": "The crystal's structure or ground state is in some doubt; see the notes after the results.", "structure": {"cell": {"a": 13.679, "b": 3.734, "c": 9.503, "beta": 94.74}, "sites": [["As", "4i", 0.1154, 0, 0.4328], ["As", "4i", 0.2955, 0, 0.8623], ["Se", "4i", 0.1309, 0, 0.9661], ["Se", "4i", 0.2728, 0, 0.3346], ["Se", "4i", 0.4665, 0, 0.7111]], "relaxed_in": "r²SCAN+rVV10", "starting_structure": "a measured one from the Crystallography Open Database"}, "values": {"host_band_gap_eV": 1.01, "stable_charges": [1, -3], "further_charges_may_be_stable": true, "transition_levels": [{"charges": "+1/-3", "above_valence_band_eV": 0.55, "below_conduction_band_eV": 0.46}]}, "ground_state": {"method": "r²SCAN+rVV10", "program": "our DFT code", "energy_above_hull_meV_per_atom": 14, "magnetic_order": "none"}, "notes_on_the_results": {"notes": ["Charges from +1 to −3 were calculated, in a supercell of 50 atoms whose images lie 9.5 Å apart. There, at one mean-value k-point, away from Γ, VASP relaxed 56 defect structures with PBEsol, and then, with r²SCAN+rVV10, the best at each charge that the defect held. A relaxation stops, often at its first step in the second functional, once it is predicted to gain under 4 meV more in the first or 8 meV in the second, and that gain is counted. One that runs out of steps may have up to 50 meV left. The size correction (after Kumagai and Oba) uses a static permittivity of 13 to 99 by axis. Each of two sites of As had its own search through the charges. The numbers here are for the site As1, on which the defect costs least in r²SCAN+rVV10, to within 0.1 eV, in mid-gap.", "VASP then relaxed the perfect cell and four of the defect's structures in HSE06, on the same lattice but without dispersion forces. The perfect cell's atoms moved by up to 0.03 Å, which gained 0.11 eV, and the defect's structures were given the same moves beforehand. The valence-band top is the perfect cell's highest level, moved by r²SCAN's step from its k-point to the true top. The gap of 1.01 eV is HSE06's by our DFT code on r²SCAN's structure, less the 0.05 eV by which relaxing narrowed it at the cell's k-point.", "With r²SCAN+rVV10, VASP also relaxed the states that are stable or nearly so in a larger supercell, of 100 atoms whose images lie 13.7 Å apart, and corrected them likewise. That changed their energies by +0.06 eV at +1, +0.31 eV at −1 and +0.26 eV at −3. HSE06 wasn't run in that cell, and its energies at those charges are given the same changes.", "At a charge of +1 the larger supercell lowered the energy by 0.24 eV against the nearest other charges', so the first one was relaxed again with r²SCAN+rVV10, from HSE06's structure. It ended no lower than before, so all of that change is taken to come from the cell's size.", "Not every state passed its checks in the larger supercell: at a charge of −2, a carrier that was held in the first cell didn't stay localised there. So that cell gives no settled energy at a charge of −2. Any figure for that charge is only rough, and takes its change from the nearest states that passed, as +0.28 eV at −2.", "At so high a charge as −3, a cell of twice the volume isn't known to be more accurate than the first, so what rests on its change there is less sure.", "As the Fermi level rises through the gap, the defect's charge goes from +1 to −3. (+1/−3) lies 0.55 eV above the valence-band top and 0.46 eV below the conduction-band bottom. It takes more than one electron at once, but the energy at a charge of −2 isn't settled, so a negative U isn't shown.", "Counting from the valence-band top, the study from r²SCAN+rVV10's energies, in HSE06's gap of 1.06 eV on r²SCAN's structure, has (+1/−3) at 0.41 eV.", "At a charge of −3, its 3 nearest Se (at first 2.40 to 2.50 Å away) move by up to 0.1 Å outwards and 0.1 Å inwards. At a charge of +1, one Se atom nearby moves 2.3 Å, into the empty site, and then has 2 Se at 2.35 Å.", "At a charge of −1 it can rearrange, but the best such structure that was found seems to miss being stable by 0.04 eV (which isn't settled) where it comes nearest: one Se atom nearby moves 1.4 Å towards the site, and then has 1 Se at 2.33 Å and 1 As at 2.47 Å.", "The defect's own relaxation in HSE06 gained 0.14 eV at +1, 0.09 eV at −1, 0.20 eV at −2 and 0.08 eV at −3.", "The levels on the other site are only for information, and are from r²SCAN+rVV10's energies in the first supercell, counted from HSE06's valence-band top. On As2 it costs 0.03 eV less in mid-gap, and has (+1/−3) at 0.32 eV.", "The remaining notes are on the crystal's structure and ground state.", "The crystal lies 14 meV per atom above another structure of this formula, a measured one (COD 9011471) in space group P2_1/c, whose strongest bonds, judged by their lengths, form layers.", "At its size, the gap in r²SCAN+rVV10 is typically 20 to 40% too narrow, by our tests, and can be under half the real one."]}, "run_times": {"this_property": ["Our DFT code, r²SCAN single point, 2 runs (10 atoms): 6 s (40 k-points) and 14 s (160 k-points) on 4 vCPUs (AMD EPYC).", "Our DFT code, r²SCAN single point with band energies, 2 runs (10 atoms, 108 k-points): 7 s (bands at 67 k-points) and 11 s (bands at 157 k-points) on 16 vCPUs (AMD EPYC).", "Our DFT code, r²SCAN single point with band energies, 5 runs (10 atoms): from 9 s (108 k-points, bands at 10 k-points) to 18 s (108 k-points, bands at 55 k-points) on 4 vCPUs (AMD EPYC), summing to 65 s.", "Our DFT code, HSE06 single point with band energies (10 atoms, 81 k-points, bands at 13 k-points): 4.7 min on 16 vCPUs (AMD EPYC).", "Our DFT code, r²SCAN DFPT Γ-point phonons, permittivity and Born charges with their ground state (10 atoms, 108 k-points, 450-point k-mesh for the density and further k-points of its own for the field's response): 3.0 min on 16 vCPUs (AMD EPYC).", "pydefect, finite-size charge corrections, 72 runs: 2 to 4 s each on 4 vCPUs, summing to 3.0 min.", "Its runs, timed or not, include those on the perfect crystal, and the semilocal search for the defect's structures."]}}